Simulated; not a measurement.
{"formula": "CeSnOS2", "space_group": "P4/nmm", "property": "magnetic ground state among collinear orders", "method": {"name": "r²SCAN", "program": "dft", "known_error": "On compounds of Ce, Yb and the actinides in our tests, it told rightly whether a magnet has a net moment or is an antiferromagnet in 29 of 41, and gave moments to 30 of 43 that have no magnetic order. Its competing phases and elements may have used any of our builds. Put on one zero, their energies agreed within 0.13 meV per atom in nine of ten, but about one magnetic run in fifty ended in another state."}, "notes": ["The moments are spins alone, and a site's is that within a sphere whose radius is about 0.4 of its atom's shortest bond.", "The values with spin–orbit coupling rest on a further run, with no atom moved and the spins started along c. All the others leave it out.", "The polarisation is averaged over about 0.1 eV.", "r²SCAN leaves the 4f electron of trivalent Ce at the Fermi level, which can make an insulator a metal. A partly filled 4f shell has several states in r²SCAN, and a calculation can end in one that is up to 0.1 eV per atom above the lowest.", "r²SCAN can give a metal moments that are too large, or that the real one lacks, and can choose the wrong order.", "The moment on Ce is the spin alone, without the orbital moment, which opposes the spin and is usually larger."], "caution": "Some of these results are doubtful; see the notes after them.", "values": {"magnetic_order": "ferromagnetic", "kind_of_order_is_decided_in_this_method": false, "net_moment_μB_per_formula_unit": 0.59, "magnetisation_T": 0.067, "site_moments_μB": {"Ce": 0.59}, "spin_polarisation_at_fermi_level_percent": 75, "with_spin_orbit": {"sizes_of_spin_moments_μB": {"Ce": 0.58}, "net_spin_moment_μB_per_formula_unit": 0.6}, "without_it_on_the_same_k_points": {"sizes_of_spin_moments_μB": {"Ce": 0.6}, "net_spin_moment_μB_per_formula_unit": 0.64}, "list_of_orders_from_another_structure_or_filling": [{"order": "spins opposed in none of the Ce–Ce pairs at 3.77 Å, none at 3.90 Å and all at 11.37 Å", "energy_meV_per_magnetic_atom": -0.7}, {"order": "parallel spins", "energy_meV_per_magnetic_atom": 0}, {"order": "spins opposed in half of the Ce–Ce pairs at 3.77 Å, half at 3.90 Å and half at 11.37 Å", "energy_meV_per_magnetic_atom": 0.3}, {"order": "spins opposed in all of the Ce–Ce pairs at 3.77 Å, none at 3.90 Å and all at 11.37 Å", "energy_meV_per_magnetic_atom": 5.5}]}, "structure": {"origin_choice": 2, "cell": {"a": 3.895, "c": 13.598}, "sites": [["Ce", "2c", 0.25, 0.25, 0.0945], ["Sn", "2c", 0.25, 0.25, 0.623], ["O", "2a", 0.75, 0.25, 0], ["S", "2c", 0.25, 0.25, 0.3894], ["S", "2c", 0.25, 0.25, 0.8101]], "relaxed_in": "r²SCAN", "starting_structure": "a calculated one, made by putting other elements into a structure from the Materials Project or the Crystallography Open Database and relaxing it with the learned potential PET-OMat"}, "ground_state": {"method": "r²SCAN", "program": "dft", "energy_above_hull_meV_per_atom": 10}, "notes_on_the_results": {"notes": ["By their coarse meshes of k-points, the list's energies can be several meV off.", "The runs in the list of orders had another structure, spin state or filling of the orbitals than the ground state, so their energies don't measure the coupling of its spins.", "The magnetic order is undecided, since the lowest states are too close to rank with confidence. One of them has opposed spins and no net moment, and the values are for another.", "This is the lowest state found from 16 collinear starts. The list's distances and energies, per Ce, are from rougher runs with fewer k-points, on one structure close to the final one. With the two compared states relaxed and with the full k-points, the best other state (spins opposed in half of the pairs at 3.77 Å, half at 3.90 Å and half at 11.37 Å) lies 0.6 meV per Ce higher. The list leaves out further states, from +6.5 up.", "Parallel spins gain 45 meV per Ce on leaving the crystal's symmetry, under which the electrons share a degenerate level's orbitals equally. That comes from filling some of those orbitals rather than others, together with the distortion, and mostly from the filling if the atoms hardly move.", "Spin–orbit coupling, which the search of orders leaves out, splits an f shell's levels by itself, so the real crystal may gain nothing by distorting."]}}